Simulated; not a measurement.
{"formula": "Sr2GaTaO6", "space_group": "I4/m", "property": "point defect", "of": {"defect": "Cr on Ta's site"}, "method": {"name": "r²SCAN supercell at one k-point, searched from several starting structures in PBEsol, relaxed in VASP, given its energies by single points in our DFT code, corrected for its size, and set against HSE06's band edges", "program": "VASP 6.6.1 for the supercells' structures, with our DFT code for their energies, our DFT code for the band edges and the permittivity, and pydefect 0.10.1 for the correction", "known_error": "Twenty-nine levels of Ti to Cu, nearly all in tetrahedral semiconductors, were 0.2 eV from measured ones on average, but both in gaps of over 3.5 eV were 0.8 too high; formation energies were 0.5 eV off for Schottky and Frenkel pairs, nearly all in halides, and a like calculation of neutral oxygen vacancies was 0.8 eV off. All those tests but the oxygen vacancies' had VASP's energies for the supercells, and not our DFT code's. The cells weren't relaxed again in our DFT code, which would usually change the energies only slightly. A capture's relaxation and emission peak are more sensitive to that."}, "notes": ["Charges from +1 to −3 were calculated, in a supercell of 60 atoms whose images lie 9.6 Å apart. There, at one mean-value k-point, away from Γ, VASP relaxed 22 defect structures with PBEsol, and then, with r²SCAN, the best at each charge that the defect held. A relaxation stops, often at its first step in the second functional, once it is predicted to gain under 4 meV more in the first or 8 meV in the second, and that gain is counted. One that runs out of steps may have up to 50 meV left. The size correction (after Kumagai and Oba) uses a static permittivity of 25 to 27 by axis.", "The remaining notes are on the crystal's structure and ground state.", "In a wide-gap oxide of Ti, V, Nb, Ta, Mo or W, the gap in r²SCAN is typically 0 to 15% below the measured edge of absorption, by our tests.", "With spin–orbit coupling a gap in r²SCAN is usually too narrow, so it needn't be nearer the real one than the gap without."], "caution": "Some of these results are doubtful; see the notes after them.", "structure": {"cell": {"a": 5.561, "c": 7.927}, "sites": [["Sr", "4d", 0, 0.5, 0.25], ["Ga", "2a", 0, 0, 0], ["Ta", "2b", 0, 0, 0.5], ["O", "4e", 0, 0, 0.2503], ["O", "8h", 0.2222, 0.2777, 0]], "relaxed_in": "r²SCAN", "starting_structure": "a measured one from the Crystallography Open Database"}, "values": {"host_band_gap_eV": 5.66, "stable_charges": [1, 0, -1, -2], "transition_levels": [{"charges": "+1/0", "above_valence_band_eV": 1.49, "below_conduction_band_eV": 4.18}, {"charges": "0/-1", "above_valence_band_eV": 1.88, "below_conduction_band_eV": 3.78}, {"charges": "-1/-2", "above_valence_band_eV": 2.59, "below_conduction_band_eV": 3.07}], "formation_energy_with_fermi_level_at_valence_band_top_eV": {"+1": -0.3, "0": 1.19, "-1": 3.07, "-2": 5.66, "-3": 11.56}, "formation_energy_with_fermi_level_in_mid_gap_eV": 0.0, "growth_for_these_energies": {"favours_the_defect": "most", "chemical_potentials_from_elements_at_0_K_eV": {"Cr": -4.08, "Ta": -8.36}, "in_equilibrium_with": ["solid Sr₃Ga₄O₉ from the Materials Project", "solid Sr₃Cr₂O₈ from the Materials Project", "solid SrCrO₄ from the Materials Project", "solid Sr₂CrTaO₆ from the Materials Project"]}, "unpaired_electrons": {"+1": 0, "0": 1, "-1": 2, "-2": 3}, "capture_of_a_carrier": {"charge_before": -1, "captures": "electron", "zero_phonon_line_eV": 3.07, "relaxation_energy_eV": 0.95, "mean_phonon_energy_meV": 80, "huang_rhys_factor": 11.8, "classical_barrier_to_nonradiative_capture_eV": 1.19, "emission_peak_if_radiative_eV": 2.12, "emission_width_at_300_K_eV": 0.68}}, "ground_state": {"method": "r²SCAN", "program": "our DFT code", "energy_above_hull_meV_per_atom": 0, "magnetic_order": "none"}, "notes_on_the_results": {"notes": ["Aligned by the mean electrostatic potential, HSE06's valence-band top lies 0.76 eV below r²SCAN's, and its conduction-band bottom 0.32 eV above r²SCAN's, whose gap is 4.59 eV with the supercell's settings. These values leave out spin–orbit coupling, which narrows the ground state's gap by 0.11 eV. Unless it is said below, a deep level stays put while those edges move, so its depth changes by that edge's shift.", "The formation energies and levels are from single points in our DFT code with r²SCAN, at the same k-point, on the structures that VASP relaxed: the perfect cell's and the defect's at charges of +1, 0, −1, −2 and −3. The elements' energies are our DFT code's too, as the chemical potentials are. The structures, the spins, the orbitals that decide which states count and the relaxation that follows a capture are VASP's. So are r²SCAN's own gap and band edges above, and the energy by which the perfect crystal traps a carrier, which therefore compares only roughly with the energies here.", "At a charge of +1, it has 6 O at 1.83 to 1.87 Å, where Ta had 6 O at 1.98 Å. At a charge of 0, with one unpaired electron and 83% of the atoms' spin on one Cr, it has 6 O at 1.83 to 1.93 Å, where Ta had 6 O at 1.98 Å. At a charge of −1, with two unpaired electrons and 92% of the atoms' spin on one Cr, it has 6 O at 1.92 to 1.98 Å, where Ta had 6 O at 1.98 Å. At a charge of −2, with three unpaired electrons and 95% of the atoms' spin on one Cr, it has 6 O at 2.00 Å, where Ta had 6 O at 1.98 Å.", "At a charge of −1 the defect can capture an electron from the conduction-band bottom, which frees 3.07 eV. The atoms then move, by 1.4 amu^½ Å in mass-weighted distance, and give 0.95 eV to phonons, so the emission peaks at 2.12 eV. Of that relaxation, 0.44 eV is the correction for the cell's size, mostly for the ions' polarisation beyond it. The motion and its forces are only those within the cell. By the forces that set off that motion, the phonons' mean energy is 80 meV, and so the Huang–Rhys factor is 12. That makes the band 0.65 eV wide at half its height in the cold, and 0.68 eV at 300 K. The two states' parabolas cross 1.2 eV up, which is the classical barrier to capture without light. Any error in HSE06's gap passes into these energies. Stiff modes rule the phonons' mean energy, so the Huang–Rhys factor is a lower bound. This isn't the light of a transition within Cr's own d or f shells, which wasn't calculated. The electron is taken from its band's edge, though by this method it first traps itself in this crystal, by 0.56 eV, which would lower the zero-phonon line by as much. In our tests in GaN, this method's emission peaks were 0.15 to 0.9 eV too low.", "At a charge of −1 at least one starting structure didn't settle, or rearranged the whole cell, and is left out. Where Cr has a partly filled d or f shell, its levels are less sure, since r²SCAN misplaces such a shell.", "O₂ is taken as no richer than at 1000 K and 1 bar, and all else is at 0 K. With the Fermi level less than 0.30 eV above the valence-band top, or less than 2.83 eV below the conduction-band bottom, its energy is below zero, so it would form until it had pushed the Fermi level back.", "At a charge of −3, where it isn't stable, the last carriers may be the band's own, which only so small a cell holds near the defect. Only the nearest neighbours are listed, so longer bonds may be left out. In such a compound of Ta, HSE06's gap may be too wide as well as too narrow, and the levels' depths err with it. The edges' error also passes into the formation energies of charged states, and of those with a shallow or localised carrier."]}, "run_times": {"this_property": ["Our DFT code, HSE06 single point with band energies (10 atoms, 4×4×4 k-mesh, bands at 3 k-points): 24 s on 16 vCPUs (AMD EPYC).", "Our DFT code, r²SCAN single point with band energies (10 atoms, 6×6×6 k-mesh, bands at 4 k-points): 11 s on 4 vCPUs (AMD EPYC).", "Our DFT code, r²SCAN DFPT Γ-point phonons, permittivity and Born charges with their ground state (10 atoms, 4×4×4 k-mesh, further k-points of its own for the field's response): 21 s on 16 vCPUs (Intel Xeon).", "pydefect, finite-size charge corrections, 22 runs: 2 to 4 s each on 4 vCPUs (AMD EPYC), summing to 55 s.", "Our DFT code, r²SCAN single point, 6 runs (60 atoms, 1 k-point): from 18 s (charged cell) to 66 s (spin-polarised) on 4 vCPUs (Intel Xeon), summing to 4.2 min.", "Its runs, timed or not, include those on the perfect crystal, and any on an element, but not those behind its hull of competing phases."]}}